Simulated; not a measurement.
{"formula": "YbFeO3", "space_group": "Pnma", "property": "orbital make-up of the electronic states", "method": {"name": "r²SCAN+U (U = 2.5 eV on Fe), with Löwdin's projections of the states", "program": "our DFT code", "known_error": "In our tests on eleven compounds of Cr to Ni, VASP's U, which acts on other orbitals than our DFT code's, gave the d states 1 to 9 points more of the valence edge, in one made the lowest empty state another band's, and moved the d states' centre up by up to 0.4 eV and the anion's p down by up to 0.6 in the five where those were compared, while another choice of orbitals often changes a share by 10 to 60% of itself."}, "notes": ["Our DFT code projects the states on free atoms' orbitals, made orthogonal by Löwdin's method, and our own script averages over energy, so counts and shares are approximate.", "A shell's centre is the mean energy of the middle 80% of its filled states, over all its element's atoms, and its marks are the means around their 10% and 90% points. Its count includes its share of the bonds, so a formally empty shell has one too.", "What a shell has below the lowest energy that is counted, as in the 2s bands of N, O and F, is left out, so its count can be short.", "Energies are from the valence-band top, and states are counted down to −12 eV. A shell may have gaps between its marks, so its centre is a mean and needn't be a level. Weight in a distant band can pull a mark far out, and the centre too.", "The U lowers the filled states of the shell that it acts on and raises the empty ones, so these figures depend on its size.", "The shares of the highest filled and the lowest empty state are means over any states that are degenerate with them. Those within 0.3 eV can differ, since a flatter band nearby can outweigh that state.", "The rest of the states lies in shells that aren't named, such as most elements' outer s, or in no orbital, as between the atoms. Most metals' empty p shells aren't projected on, so their neighbours' counts and shares take in part of that weight.", "The d shell of Yb is wide enough to take in part of the neighbours' states, so its weight in the filled states can be too high.", "These states are calculated without spin–orbit coupling, which would split Yb 4f.", "The remaining notes are on the crystal's structure and ground state.", "A real form can lie above another if it is made at high pressure or temperature. DFT can also misrank two forms, as r²SCAN puts rutile above anatase, and hcp Co above bcc.", "r²SCAN binds trivalent Yb too weakly, by about 0.6 eV for each Yb atom beyond its usual error, and divalent YbCl₂ by 0.4, in our tests against measurement. It also puts Yb's filled 4f levels too high, which narrows the gap of a compound of divalent Yb or closes it.", "Beside the open 4f shell of trivalent Ce, Eu or Yb, the gap in r²SCAN+U usually opens at the 4f levels, and was 4 to 8 times too narrow in our tests on five oxides.", "r²SCAN+U can choose the wrong magnetic order, or give one to a crystal that really has none."], "caution": "The crystal's structure or ground state is in some doubt; see the notes after the results.", "values": {"filled_shells": {"Yb 5d": {"electrons_per_atom": 1.2, "centre_eV": -3.32, "lower_mark_eV": -5.6, "upper_mark_eV": -1.3}, "Yb 4f": {"electrons_per_atom": 13.0, "centre_eV": -1.6, "lower_mark_eV": -2.7, "upper_mark_eV": -0.6}, "Fe 3d": {"electrons_per_atom": 5.7, "centre_eV": -5.47, "lower_mark_eV": -6.6, "upper_mark_eV": -1.5}, "O 2p": {"electrons_per_atom": 5.0, "centre_eV": -2.57, "lower_mark_eV": -5.2, "upper_mark_eV": -0.6}}, "shares_within_0.3_eV_of_the_valence_band_top_percent": {"O 2p": 65, "Fe 3d": 15, "Yb 4f": 14, "Yb 5d": 2, "the rest": 3}, "shares_within_0.3_eV_of_the_conduction_band_bottom_percent": {"Yb 4f": 91, "O 2p": 7, "Fe 3d": 1, "Yb 5d": 1, "the rest": 1}, "shares_of_the_highest_filled_state_percent": {"O 2p": 67, "Fe 3d": 15, "Yb 4f": 13, "Yb 5d": 1, "the rest": 3}, "shares_of_the_lowest_empty_state_percent": {"Yb 4f": 93, "O 2p": 5, "Fe 3d": 1, "Yb 5d": 1}}, "structure": {"cell": {"a": 5.561, "b": 7.58, "c": 5.237}, "sites": [["Yb", "4c", 0.0703, 0.25, 0.4783], ["Fe", "4a", 0, 0, 0], ["O", "4c", 0.4537, 0.25, 0.6215], ["O", "8d", 0.1947, 0.5624, 0.691]], "relaxed_in": "r²SCAN+U (U = 2.5 eV on Fe)", "starting_structure": "a measured one from the Crystallography Open Database"}, "ground_state": {"method": "r²SCAN+U", "program": "our DFT code", "energy_above_hull_meV_per_atom": 16, "magnetic_order": "antiferromagnetic", "kind_of_order_is_decided_in_this_method": false}, "notes_on_the_results": {"notes": ["The remaining notes are on the crystal's structure and ground state.", "The crystal lies 16 meV per atom above another structure of this formula, one built by analogy in space group P6_3cm.", "The magnetic order is undecided, since the lowest states are too close to rank with confidence.", "The gap depends on the order: in r²SCAN+U and on the same k-points, another state, with a net moment of 1.0 μB per formula unit, has a gap that is 0.07 eV narrower.", "In its magnetic order, a distortion shifts atoms by up to 0.03 Å, which is averaged out in the structure that is given."]}, "run_times": {"this_property": ["Our DFT code, r²SCAN+U single point with density of states (20 atoms, 144 k-points, 880-point k-mesh for the density of states, spin-polarised): 9.3 min on 16 vCPUs (AMD EPYC)."]}}